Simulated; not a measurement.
{"material": "amorphous Al₆₈Ti₁₉Ba₁₃ oxide", "nominal_atomic_percent": {"Al": 26.88, "Ba": 5.14, "O": 60.47, "Ti": 7.51}, "how_its_cells_were_made": "The learned potential PET-MAD-S 1.6 cooled 6 melts of about 98 atoms (starting temperature 3000 to 3700 K) at 65 to 80 K/ps, with its pressure corrected to DFT's, to 45% of their starting temperature, and then to 300 K in a few ps. VASP, in r²SCAN+rVV10 without spin, then relaxed each glass's atoms and volume at 0 K. Springs kept the hot anions from pairing. So fast a quench leaves more disorder than a real glass has, and the composition may really crystallise or unmix.", "cells": 6, "density": {"method": "The volume that VASP's r²SCAN+rVV10 gave after the learned potential's quench.", "known_error": "It was 4% from the measured density (root mean square) in 45 oxide glasses and dense films.", "g_per_cm3": 3.67}, "thermal_conductivity": {"method": "Calculated by the harmonic theory of Allen and Feldman, in r²SCAN+rVV10 without spin, by our plane-wave PAW DFT code. That relaxed each cell's atoms again at its volume, to 0.003 eV/Å, and found its force constants by perturbation theory, at 500 eV and Γ. They were interpolated to 4×4×4 wavevectors, with the long-ranged forces of the Born charges. A mode's diffusivity sums its couplings to the others by the heat flux, and we gave that sum's delta function a Gaussian's standard deviation of 1.3 to 1.4 meV, which is four spacings of the lower half of the modes. The modes have Bose–Einstein statistics, and the structure is frozen at every temperature. Anharmonicity, the long free paths of sound waves, any electrons' heat and a film's interfaces are left out.", "known_error": "It usually reads low, and it failed its check on films. For about 55 bulk oxide glasses at room temperature, it gave a median 0.8 of the measured value, and 0.65 to 1.1 for eight in ten. About a quarter of those were measured as diffusivities, which we multiplied by our own heat capacities. For 19 oxide and nitride films the median was 0.8 too, but that range was 0.5 to 1.6, and it predicted the changes between one laboratory's films no better than assuming none. In–Zn and In–Ga–Zn oxides read 0.45 to 0.75, and no oxide of Hf or Zr could be checked. Other temperatures are nearly unchecked, and the cold values can be much lower still, as Si₃N₄'s was at 100 K.", "numerical_tests": "In tests on three to fourteen oxide cells each, other k-points, a higher cutoff or HSE06 moved the value at 300 K by under 2%. Twice the atoms moved Al₂O₃'s by 2%, and SiO₂'s by −1 ± 8%. VASP's force constants, with our own sum, agreed within 3% in two cells.", "cautions": ["Some of these results are doubtful; see the notes after them."], "at_300_k_w_per_m_k": 1.04, "its_standard_error_over_the_cells": 0.02, "by_cell_at_300_k_w_per_m_k": {"1": 1.01, "2": 1.05, "3": 1.11, "4": 1.04, "5": 0.943, "6": 1.08}, "thermal_diffusivity_at_300_k_mm2_per_s": 0.459, "by_temperature_w_per_m_k": {"100 K": 0.437, "150 K": 0.659, "200 K": 0.825, "250 K": 0.948, "300 K": 1.04, "400 K": 1.16, "500 K": 1.22, "600 K": 1.27}, "notes_on_the_results": {"cautions": ["In cell 3, some interpolated modes away from Γ are imaginary, and are left out."]}}, "minimum_thermal_conductivity": {"method": "Cahill and Pohl's formula, for comparison, with the speeds of sound from Voigt's averages of VASP's r²SCAN+rVV10 elastic constants. For those a learned potential proposed how the ions follow a strain.", "known_error": "For about 75 oxides and nitrides, the value at 300 K was a median 1.0 times the measured one, and 0.7 to 1.6 for eight in ten. Such cells' Young's moduli average about a fifth under the measured ones, so the speeds are probably a tenth low.", "longitudinal_and_transverse_speeds_km_per_s": [6.25, 3.38], "at_300_k_w_per_m_k": 1.1, "at_high_temperature_w_per_m_k": 1.3}, "thermodynamics": {"method": "Our harmonic sums over the same r²SCAN+rVV10 modes of our DFT code, at constant volume.", "known_error": "They weren't checked against measurements. They leave out anharmonicity, expansion, the glass transition and the configurational entropy.", "heat_capacity_j_per_g_k": {"100 K": 0.218, "150 K": 0.348, "200 K": 0.458, "250 K": 0.548, "300 K": 0.618, "400 K": 0.713, "500 K": 0.77, "600 K": 0.806}, "vibrational_entropy_at_300_k_j_per_k_and_mole_of_atoms": 16.2, "zero_point_energy_mev_per_atom": 82.8}, "vibrations": {"method": "Our sums over the same harmonic r²SCAN+rVV10 modes and Allen–Feldman diffusivities of our DFT code, with the cells pooled. A participation ratio is 1 where all atoms share a mode's energy equally.", "known_error": "They weren't checked against measurements. In four cells of various glasses, VASP's wavenumbers agreed within about 5 cm⁻¹ (root mean square). So small a cell describes the lowest band poorly, and overstates a localised mode's participation ratio.", "columns": ["per cent of the modes", "their mean diffusivity in mm²/s", "per cent of the conductivity at 300 K", "their mean participation ratio at Γ", "per cent of the infrared intensity at Γ, by the Born charges of every cell"], "by_wavenumber_per_cm": {"0 to 100": [6.5, 0.58, 12.0, 0.11, 1.0], "100 to 200": [12.9, 0.571, 22.4, 0.43, 2.6], "200 to 300": [15.2, 0.532, 23.0, 0.48, 5.3], "300 to 400": [14.0, 0.479, 17.1, 0.47, 9.4], "400 to 500": [11.2, 0.386, 9.5, 0.42, 12.7], "500 to 600": [10.5, 0.339, 6.6, 0.38, 17.1], "600 to 700": [10.2, 0.282, 4.4, 0.33, 19.7], "700 to 800": [8.4, 0.266, 2.7, 0.26, 17.4], "800 to 900": [7.3, 0.241, 1.7, 0.19, 9.9], "900 to 1000": [3.3, 0.213, 0.5, 0.12, 4.5], "1000 to 1100": [0.4, 0.062, 0.0, 0.03, 0.5]}}, "dielectric_response": {"method": "Perturbation theory in r²SCAN+rVV10 by our DFT code, on a shifted 2×2×2 mesh, with the ions' part from the harmonic modes at Γ. One soft mode can dominate that part in a cell, so these are medians over every cell.", "known_error": "These weren't themselves checked against measurements. In 356 oxide cells both constants were a median 2% above those of a method in VASP, whose static constant erred by about 25% against measured oxides. That one was 1.6 to 1.8 times too high for five of nine films with much La or Zr, and only 0.4 to 0.6 of the four highest measured constants, those of Nb₂O₅, SrTa₂O₆, LaLuO₃ and a bismuth borate.", "electronic_dielectric_constant": 3.23, "static_dielectric_constant": 11.1, "mean_born_charges_e": {"Al": 2.8, "Ba": 2.71, "O": -1.99, "Ti": 4.06}}, "run_times": ["r²SCAN+rVV10 relaxation, perturbation theory with a field and Allen–Feldman sums in our DFT code, 6 runs (96 to 104 atoms): 345 to 603 s each on 16 vCPUs (AMD EPYC)."]}